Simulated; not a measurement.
{"property": "core-level binding energies and their shifts (XPS)", "surface": "fluorinated monoclinic HfO₂(001), with 7.6 bridging F per nm²", "species": "MoO2Cl2 (dichlorodioxomolybdenum), adsorbed whole. Its Mo is bonded to 1 O of the surface; 1 of its O is bonded to 1 Hf of the surface; 1 of its Cl is bonded to 1 Hf of the surface.", "structure_from": "r²SCAN+rVV10 in our DFT code relaxed it, after a search with a learned potential. It's the lowest structure found in which the adsorbate stays whole, and its reactions, which may lead lower, weren't searched for. In that functional it lies at -2.22 eV from the clean slab and the free adsorbate.", "series": ["Core levels after adsorption of compounds of Mo on fluorinated monoclinic HfO₂(001), with 7.6 bridging F per nm², changing the ligands", "Core levels after adsorption of MoO2Cl2 on monoclinic HfO₂(001), changing how the surface is ended"], "slab": "The slab was cut from the bulk crystal, with 4 trilayers, of which the lowest is held. Water was split on it, at places that were sought with the learned potential PET-MAD and ranked in r²SCAN+rVV10, and each OH was then replaced by F. Its back has the same ending, which is held too. Here its cell has 16 F, 58 O, 32 Hf, Mo and 2 Cl in all, on 1.06 nm², which makes 0.95 of the added species per nm². A form in which half of the F have changed places with O is lower by about 0.01 eV for each F. The clean face is metastable, as a rearranged form of a slab of 104 atoms lies about 0.2 eV lower in r²SCAN+rVV10.", "definition": "A binding energy is the energy that takes one electron out of that atom's core shell, with the other electrons relaxed and the nuclei held, as in the main line of an X-ray photoelectron spectrum (XPS). It counts from the clean face's vacuum level, with the substrate's own lines held where they are on the clean face, as spectra are aligned in practice. A measured spectrum counts from the sample's Fermi level, and so lies several eV lower, so it's the distances between the lines here, the substrate's included, that compare with one. A shift is this line less the other, so that a positive one is a higher binding energy. Its initial-state part is the change in the depth of the shell's Kohn–Sham level without a hole, and its final-state part is the rest, which is negative where the hole is better screened. Satellites, multiplets and vibrations are left out.", "method": "Plane-wave PAW DFT in VASP 6.6.1, in r²SCAN, HSE06 and PBEsol, all on that one structure, with a cutoff of 450 eV, real-space projectors, Gaussian smearing of 0.05 eV, the Γ point, and the Coulomb kernel cut off across the vacuum. The PAW files are F, O, Hf_sv_GW, Mo_sv and Cl_GW. Each energy is the difference of two self-consistent total energies, with and without the hole (ΔSCF). The hole is spherical and has no spin, and the rest of the core is frozen. The runs have no spin. The electron leaves the slab. Our own classical correction turns the thin slab, with a hole in every cell, into a thick solid with one hole. It treats the hole as a charge in a layered dielectric (after Komsa and Pasquarello, Phys. Rev. Lett. 110, 095505, 2013), whose permittivity is the slab's own answer to a field in r²SCAN. With a hole the bands' fillings are held, with few or no empty bands, so VASP's warnings of too few bands and of their order are expected. The energy is minimised until a step gains under 3 meV, or for at most 16 steps (twice, if those still gain over 30), in PBEsol from the ground state's orbitals, and then in each other functional from the last one's. That aims at the state which grows out of the ground state, though where the hole pulls an empty level down, electrons can drift into it. Charges are Bader's, from critic2, and count the hole's own. They're only a rough guide to a shift, since a hole makes its atom's basin swell, and the border between two atoms of one element moves easily. So a species' gain of Bader electrons overstates what the hole draws from the slab, most of all where its atom is bonded to the surface. A bond here is a distance within about 0.4 Å of the sum of two covalent radii.", "scale": "", "known_errors": "Our lab check was on OH, water and small molecules on oxides, half of them on TiO₂. r²SCAN missed 14 measured shifts between two lines of one element in one sample by 0.30 eV on average, or 11% of their mean size (HSE06 by 0.31 eV and PBEsol by 0.29 eV), and by 1.1 at most, and had the right sign in 14 of the 14 of 0.2 eV or more. It missed 4 distances between lines of unlike elements by 0.34 eV on average, or 0.16% (HSE06 by 0.26 eV and PBEsol by 0.53 eV), and by 0.5 at most. That met our own marks. It had no case like this one, with such a species on this sort of substrate, so these values' errors may be larger. A transition metal's own line in a compound is less sure: r²SCAN missed 6 measured shifts of Ti, Cr, Fe and Co between gases by 0.45 eV on average, or 18% (HSE06 by 0.30 eV). The scale of Mo and Hf is set in a metallic crystal, and carries over to other materials less well. On such scales r²SCAN's binding energies of gases were off from measurements by -0.1 to +0.1 eV for Sn, -1.2 to -0.3 eV for Ti, -1.1 to -0.3 eV for Cr, +0.3 to +0.4 eV for Fe and +0.2 to +0.9 eV for Co (at most 0.3%), and no other element was tested. A distance between such a line and another element's has that error too, and shifts between like compounds should be surer. On the molecules by which we chose the PAW files, r²SCAN's shifts differed on average from those of all-electron PySCF, whose whole core relaxes, by 0.17 eV for Mo (3%; 4 molecules; 0.04 eV in the final-state part alone), 0.09 eV for Cl (3%; 7 molecules; 0.03 eV in the final-state part alone), 0.03 eV for O (2%; 8 molecules; 0.05 eV in the final-state part alone) and 0.04 eV for Hf (2%; 3 molecules; 0.25 eV in the final-state part alone). In tests on a few insulators and semiconductors, a line moved by 0.03 eV on average and 0.16 at most with the holes twice as far apart, at the same coverage (21 holes, in PBEsol); by 0.03 eV on average and 0.10 at most with a thicker slab (9 holes, in PBEsol); by 0.01 eV on average and 0.08 at most with a finer k-mesh (15 holes, in PBEsol); by 0.03 eV on average and 0.13 at most with a cutoff of 600 eV and exact projectors (9 holes, in r²SCAN). Between our thin slabs of one compound, the distance of the substrate's own lines from each other varies by up to about 0.4 eV (0.7 in SrTiO₃). No shift of a surface species from a free molecule was checked against measurements, and such a one also has the error of the face's vacuum level. The lines are for this coverage, and include the field of the species in the other cells. In three PBEsol tests outside metals, a quarter of the coverage moved a line by 0.14 to 0.37 eV, or 14 to 27% of the species' change to the vacuum level. A line also depends on its structure: bonds 0.02 Å shorter moved one molecule's Hf 4f by 0.22 eV.", "doubts_on_the_structure": ["It counts as whole, but has 1 Mo–Cl bond stretched by over 18%, and so has gone part of the way to a reaction."], "substrate": {"about": "Its own lines are of a hole on one atom near the clean slab's middle, which is only 5 Å under its outermost atoms, moved by their initial-state shifts to the mean of that element's atoms there.", "binding_energy_eV": {"Hf 4f7/2": {"r²SCAN": 22.56, "HSE06": 22.59, "PBEsol": 22.15}, "O 1s": {"r²SCAN": 536.44, "HSE06": 536.48, "PBEsol": 536.52}}, "standard_deviation_of_those_atoms'_levels_in_r²SCAN_eV": {"Hf": 0.04, "O": 0.17}, "electronic_permittivity_in_the_slab's_middle_in_r²SCAN": 4.3, "change_of_the_vacuum_level_from_the_clean_face's_in_r²SCAN_eV": 0.28}, "lines": [{"line": "Mo 3d5/2", "atom": "Mo1", "which_is": "Mo in MoO2Cl2, bonded to 2 O and 2 Cl, and to O of the surface", "atoms_like_it_with_itself": 1, "bond_lengths_ang": {"O": [1.66, 1.76], "Cl": [2.25, 2.65], "surface O": [1.94]}, "height_over_the_clean_face's_outermost_heavy_atom_ang": 1.5, "doubt": "Its energy was slow to settle, probably as electrons drifted into a level that the hole pulls down. So every functional's value may include some or all of that transfer, and a measured line may be split, or lie higher. The functionals differ by over 1 eV, which is far more than usual.", "binding_energy_eV": {"r²SCAN": 238.68, "HSE06": 239.49, "PBEsol": 238.12}, "shifts": [{"from": "free MoO2Cl2's Mo bonded to 2 O and 2 Cl", "eV": {"r²SCAN": -0.93, "HSE06": -0.78, "PBEsol": -1.02}, "initial-state_part_in_r²SCAN_eV": 0.69, "final-state_part_in_r²SCAN_eV": -1.62}], "in_r²SCAN": {"bader_charge_without_and_with_the_hole_e": [2.59, 2.28], "species'_gain_of_bader_electrons_with_the_hole": 0.4, "correction_for_the_hole's_images_already_included_eV": 3.31}}, {"line": "Cl 2p3/2", "atom": "Cl2", "which_is": "Cl in MoO2Cl2, bonded to Mo, and to Hf of the surface", "atoms_like_it_with_itself": 1, "bond_lengths_ang": {"Mo": [2.65], "surface Hf": [2.58]}, "height_over_the_clean_face's_outermost_heavy_atom_ang": 1.5, "binding_energy_eV": {"r²SCAN": 204.41, "HSE06": 204.51, "PBEsol": 204.43}, "shifts": [{"from": "free MoO2Cl2's Cl bonded to Mo", "eV": {"r²SCAN": -2.13, "HSE06": -2.08, "PBEsol": -2.14}, "initial-state_part_in_r²SCAN_eV": -0.91, "final-state_part_in_r²SCAN_eV": -1.22}], "in_r²SCAN": {"bader_charge_without_and_with_the_hole_e": [-0.6, 0.07], "species'_gain_of_bader_electrons_with_the_hole": 0.21, "correction_for_the_hole's_images_already_included_eV": 3.29}}, {"line": "O 1s", "atom": "O3", "which_is": "O in MoO2Cl2, bonded to Mo, and to Hf of the surface", "atoms_like_it_with_itself": 1, "bond_lengths_ang": {"Mo": [1.76], "surface Hf": [2.21]}, "height_over_the_clean_face's_outermost_heavy_atom_ang": 0.9, "binding_energy_eV": {"r²SCAN": 536.9, "HSE06": 536.96, "PBEsol": 536.95}, "shifts": [{"from": "the substrate's own line", "eV": {"r²SCAN": 0.46, "HSE06": 0.48, "PBEsol": 0.43}, "initial-state_part_in_r²SCAN_eV": 0.71, "final-state_part_in_r²SCAN_eV": -0.25}, {"from": "free MoO2Cl2's O bonded to Mo", "eV": {"r²SCAN": -1.49, "HSE06": -1.48, "PBEsol": -1.52}, "initial-state_part_in_r²SCAN_eV": -0.08, "final-state_part_in_r²SCAN_eV": -1.41}], "in_r²SCAN": {"bader_charge_without_and_with_the_hole_e": [-0.95, -0.64], "species'_gain_of_bader_electrons_with_the_hole": 0.27, "correction_for_the_hole's_images_already_included_eV": 3.29}}, {"line": "Cl 2p3/2", "atom": "Cl4", "which_is": "Cl in MoO2Cl2, bonded to Mo", "atoms_like_it_with_itself": 1, "bond_lengths_ang": {"Mo": [2.25]}, "height_over_the_clean_face's_outermost_heavy_atom_ang": 3.0, "binding_energy_eV": {"r²SCAN": 204.96, "HSE06": 205.06, "PBEsol": 204.95}, "shifts": [{"from": "free MoO2Cl2's Cl bonded to Mo", "eV": {"r²SCAN": -1.59, "HSE06": -1.53, "PBEsol": -1.62}, "initial-state_part_in_r²SCAN_eV": -0.31, "final-state_part_in_r²SCAN_eV": -1.28}], "in_r²SCAN": {"bader_charge_without_and_with_the_hole_e": [-0.43, 0.15], "species'_gain_of_bader_electrons_with_the_hole": 0.24, "correction_for_the_hole's_images_already_included_eV": 3.48}}, {"line": "O 1s", "atom": "O5", "which_is": "O in MoO2Cl2, bonded to Mo", "atoms_like_it_with_itself": 1, "bond_lengths_ang": {"Mo": [1.66]}, "height_over_the_clean_face's_outermost_heavy_atom_ang": 2.4, "binding_energy_eV": {"r²SCAN": 537.37, "HSE06": 537.53, "PBEsol": 537.36}, "shifts": [{"from": "the substrate's own line", "eV": {"r²SCAN": 0.93, "HSE06": 1.05, "PBEsol": 0.85}, "initial-state_part_in_r²SCAN_eV": 1.18, "final-state_part_in_r²SCAN_eV": -0.25}, {"from": "free MoO2Cl2's O bonded to Mo", "eV": {"r²SCAN": -1.02, "HSE06": -0.91, "PBEsol": -1.1}, "initial-state_part_in_r²SCAN_eV": 0.39, "final-state_part_in_r²SCAN_eV": -1.41}], "in_r²SCAN": {"bader_charge_without_and_with_the_hole_e": [-0.69, -0.46], "species'_gain_of_bader_electrons_with_the_hole": 0.29, "correction_for_the_hole's_images_already_included_eV": 3.35}}, {"line": "Hf 4f7/2", "atom": "Hf6", "which_is": "surface Hf bonded to 4 O and 2 F, and to Cl of the species", "atoms_like_it_with_itself": 1, "bond_lengths_ang": {"O": [2.0, 2.08, 2.1, 2.26], "F": [2.07, 2.17], "species Cl": [2.58]}, "height_over_the_clean_face's_outermost_heavy_atom_ang": -1.0, "binding_energy_eV": {"r²SCAN": 23.17, "HSE06": 23.23, "PBEsol": 22.71}, "shifts": [{"from": "the substrate's own line", "eV": {"r²SCAN": 0.61, "HSE06": 0.64, "PBEsol": 0.57}, "initial-state_part_in_r²SCAN_eV": 0.46, "final-state_part_in_r²SCAN_eV": 0.15}], "in_r²SCAN": {"bader_charge_without_and_with_the_hole_e": [2.67, 2.81], "correction_for_the_hole's_images_already_included_eV": 3.03}}, {"line": "O 1s", "atom": "O7", "which_is": "surface O bonded to 2 Hf, and to Mo of the species", "atoms_like_it_with_itself": 1, "bond_lengths_ang": {"Hf": [2.06, 2.08], "species Mo": [1.94]}, "height_over_the_clean_face's_outermost_heavy_atom_ang": -0.3, "binding_energy_eV": {"r²SCAN": 536.99, "HSE06": 537.07, "PBEsol": 537.05}, "shifts": [{"from": "the substrate's own line", "eV": {"r²SCAN": 0.55, "HSE06": 0.59, "PBEsol": 0.53}, "initial-state_part_in_r²SCAN_eV": 0.48, "final-state_part_in_r²SCAN_eV": 0.07}], "in_r²SCAN": {"bader_charge_without_and_with_the_hole_e": [-1.2, -0.76], "correction_for_the_hole's_images_already_included_eV": 3.15}}, {"line": "Hf 4f7/2", "atom": "Hf8", "which_is": "surface Hf bonded to 4 O and 2 F, and to O of the species", "atoms_like_it_with_itself": 1, "bond_lengths_ang": {"O": [1.93, 2.06, 2.19, 2.32], "F": [2.09, 2.16], "species O": [2.21]}, "height_over_the_clean_face's_outermost_heavy_atom_ang": -0.9, "binding_energy_eV": {"r²SCAN": 22.65, "HSE06": 22.69, "PBEsol": 22.24}, "shifts": [{"from": "the substrate's own line", "eV": {"r²SCAN": 0.09, "HSE06": 0.1, "PBEsol": 0.09}, "initial-state_part_in_r²SCAN_eV": -0.14, "final-state_part_in_r²SCAN_eV": 0.23}], "in_r²SCAN": {"bader_charge_without_and_with_the_hole_e": [2.68, 2.86], "correction_for_the_hole's_images_already_included_eV": 3.0}}], "agreement_of_the_functionals": {"shifts_whose_sign_they_agree_on": 9, "shifts_whose_sign_they_disagree_on": 0, "other_shifts_within_0.1_eV_of_zero_in_one_or_more": 1, "their_mean_span": "0.10 eV, or 10% of the shifts' mean size"}, "clean_face's_top_atoms'_binding_energies_in_r²SCAN_eV": ["Hf bonded to 4 O and 2 F, 1.1 Å deep: 22.73", "O bonded to 2 Hf, 0.2 Å deep: 535.68", "Hf bonded to 5 O and 2 F, 1.4 Å deep: 22.87", "O bonded to 3 Hf, 1.7 Å deep: 536.38", "O bonded to 4 Hf, 2.5 Å deep: 536.84"], "structure": {"about": "In Å, with z along the outward normal. The atoms with lines are numbered, and the rest of the species and the slab's nearest atoms follow.", "cell_ang": [[10.179, 0.0, 0.0], [0.0, 10.368, 0.0], [0.0, 0.0, 24.0]], "atoms": ["Mo1 0.00 0.00 0.00", "Cl2 2.65 -0.13 0.00", "O3 -1.64 -0.09 -0.63", "Cl4 0.06 -1.72 1.46", "O5 -0.01 1.38 0.93", "Hf6 2.27 -0.55 -2.51", "O7 0.65 0.52 -1.75", "Hf8 -2.85 -0.51 -2.44", "O -4.24 0.59 -1.70", "O 3.49 0.87 -3.21", "O -1.58 0.88 -3.28", "Hf 0.09 2.04 -3.03", "F 3.85 -1.84 -2.18", "F -3.92 -2.01 -1.45", "O 1.71 -2.03 -3.89", "F -1.30 -2.01 -2.23", "F 1.03 -1.98 -1.47", "O -3.39 -2.03 -3.92", "O 1.19 0.51 -4.20", "O -3.92 0.50 -4.23", "F 1.25 3.05 -1.60", "Hf -4.94 1.96 -2.87", "Hf -4.88 -3.22 -2.88", "Hf 2.78 1.59 -5.16", "F -1.21 3.41 -2.13", "Hf -2.36 1.57 -5.17", "Hf 0.18 -3.28 -2.91", "Hf 0.56 -1.03 -5.57", "Hf -4.52 -1.04 -5.56"]}, "run_times": ["the ground state of a slab in VASP, in PBEsol and then r²SCAN and then HSE06, with its answer to a field (109 atoms): 2,210 s on 16 vCPUs (AMD EPYC).", "a core hole of a slab in VASP, in PBEsol and then r²SCAN and then HSE06, 8 runs (109 atoms): 1,095 to 2,108 s each on 16 vCPUs (AMD EPYC, Intel Xeon)."]}